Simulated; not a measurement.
{"formula": "Ca4SbAsO", "space_group": "I4mm", "property": "a calculation that gave no result", "of": {"calculation": "a switching path"}, "method": {"name": "a switching path, for the crystal as relaxed in r²SCAN", "program": "The DFT code for the ground state"}, "notes": ["The remaining notes are on the crystal's structure and ground state.", "The gap in r²SCAN is typically 20 to 30% too narrow, by our tests.", "With spin–orbit coupling a gap in r²SCAN is usually too narrow, so it needn't be nearer the real one than the gap without."], "structure": {"cell": {"a": 4.594, "c": 16.121}, "sites": [["Ca", "2a", 0, 0, 0], ["Ca", "2a", 0, 0, 0.3458], ["Ca", "4b", 0, 0.5, 0.1581], ["Sb", "2a", 0, 0, 0.8026], ["As", "2a", 0, 0, 0.5286], ["O", "2a", 0, 0, 0.1462]], "relaxed_in": "r²SCAN", "starting_structure": "a calculated one, made by putting other elements into a structure from the Materials Project or the Crystallography Open Database and relaxing it with the learned potential PET-OMat"}, "ground_state": {"method": "r²SCAN", "program": "dft", "energy_above_hull_meV_per_atom": 1, "magnetic_order": "none"}, "notes_on_the_results": {"notes": ["The polarisation would be the change from a reference, a non-polar structure halfway to the reversed crystal, and each one that DFT was given couldn't be relaxed, or changed too far as it relaxed. The search found only far references, which take a large shear, or a shift of over 1.2 Å for some atom or 0.56 Å as a root mean square. A real crystal may well not switch by so long a route."]}, "run_times": {"this_calculation": ["r²SCAN relaxation, 3 runs (7 atoms): from 17 s (192 k-points, 6 steps) to 49 s (72 k-points, 24 steps) on 16 vCPUs (Intel Xeon), summing to 92 s."]}}